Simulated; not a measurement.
{"formula": "Y2MnRh4As3", "space_group": "P-4m2", "property": "band gap", "method": {"name": "HSE06, without phonons or spin–orbit coupling", "program": "dft", "known_error": "In our tests HSE06 closed several narrow gaps, of up to 0.3 eV, and an optical one of 0.75 eV. A zero can also be false where the real crystal has a lower symmetry."}, "notes": ["The run keeps the crystal's symmetry, so it could miss a gap that needs orbitals or charges to order.", "The remaining notes are on the crystal's structure and ground state.", "r²SCAN can give a metal moments that are too large, or that the real one lacks, and can choose the wrong order."], "values": {"band_gap_eV": 0.0}, "structure": {"cell": {"a": 4.094, "c": 10.367}, "sites": [["Y", "2g", 0, 0.5, 0.2545], ["Mn", "1a", 0, 0, 0], ["Rh", "1c", 0.5, 0.5, 0.5], ["Rh", "1d", 0, 0, 0.5], ["Rh", "2g", 0, 0.5, 0.8663], ["As", "1b", 0.5, 0.5, 0], ["As", "2g", 0, 0.5, 0.6385]], "relaxed_in": "r²SCAN", "starting_structure": "a calculated one from the Alexandria database"}, "ground_state": {"method": "r²SCAN", "program": "dft", "energy_above_hull_meV_per_atom": 59, "band_gap_eV": 0.0, "magnetic_order": "antiferromagnetic"}, "run_times": {"this_property": ["HSE06 single point with band energies (20 atoms, 75 k-points, bands at 10 k-points, spin-polarised): 2.5 min on 32 vCPUs (AMD EPYC).", "HSE06 single point (20 atoms, 75 k-points, spin-polarised): 3.0 min on 16 vCPUs (Intel Xeon).", "Together these used 2.1 vCPU-hours."]}}